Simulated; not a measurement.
{"conductor": "Mo (bcc)", "boundary": "Σ3 (111)[1-10] symmetric tilt boundary", "disorientation_deg": 60.0, "guest": "O", "series": ["The resistance that guests add to the Σ3 (111)[1-10] symmetric tilt boundary of Mo (bcc)", "The resistance that O adds to conductors' grain boundaries"], "method": "Landauer transmission at zero bias between two semi-infinite perfect crystals, from plane-wave PAW DFT in our DFT code, in r²SCAN, PBEsol and LAK (the meta-GGA of Lebeda, Aschebrock and Kümmel), all on one structure. The junction's potential comes from a slab of 54 atoms, with about 15 Å or more of each crystal, k-points that span 38 Å or more, a Gaussian smearing of 0.1 eV and no search for lower electronic states. The program then solved that slab again with Fermi–Dirac occupations at 300 K, on k-points that it chose for an error of 1% in the resistance (915 inequivalent ones in r²SCAN, where the table of runs counts the first run's). Each crystal's potential comes from a bulk run of its own. The plane waves fade out smoothly around 540 eV in r²SCAN, 510 eV in PBEsol and 570 eV in LAK. The conductance per area, G, is averaged over the electrons' energies at 300 K, with the atoms at rest, and is summed over 1,551 inequivalent k-points in r²SCAN, which the program refined. With G₁ and G₂ the perfect crystals' ballistic conductances, the specific resistance is 1/G − (1/G₁ + 1/G₂)/2, a formula that takes the arriving electrons' directions to be randomised. 1 fΩ m² is 10⁻¹⁵ Ω m². Those sizes and methods are of the cell with 5.82 guests per nm². The clean boundary has the same cutoffs, in its own repeat.", "structure_found_by": "The clean boundary is flat, ordered and at 0 K. 2,861 trials on interatomic potentials, ranked by the learned potential PET-MAD, proposed its forms. r²SCAN relaxed the best in a periodic bicrystal, whose boundaries are about 14 Å apart, and this is the lowest that ended soundly, or the simplest that ties with it. It was then set between two perfect crystals at r²SCAN's lattice, which were held at the offset of that bicrystal's grains, and r²SCAN relaxed the 19 Å between them again, in a slab with about 7 Å or more of each. At 1.45 guests per nm², a learned potential proposed the guest's sites, r²SCAN relaxed 18 of them, and the lowest sound one was taken. Each denser cell starts from that site in a smaller repeat, with no new search, so it needn't be the lowest form at its coverage, and whether it would form wasn't calculated. Every cell was relaxed as a bicrystal with guests at one of its two boundaries, whose grains could part and slide, and then between perfect crystals as the clean one was. The guests are an ordered array, and not a random one. The dilute guest had no moment over 0.1 μB, so no cell has spin.", "tests": "On 15 ordered grain boundaries in 11 conductors, 25 Å of each crystal in the slab changed the resistance by at most 0.5%. Relaxing a region about 10 Å thicker around each of those boundaries changed its resistance by at most 2%. As a second code, SIESTA with TBtrans repeated 200 of our smaller ordered boundaries in PBEsol, on the same structures and by the same formula. Of those, 95 had a guest, and 183 were drawn at random. It gave no result on 2 more. Our DFT code's whole resistance differed from SIESTA's by a median 1.3%, and by at most 20%. In seven null tests, in which the guest was the host's own atom in a shaken supercell, the resistance came within 1.5% of the clean boundary's, and our margin for a real change is twice that. Without the refined run, what the guests add in the main method moved by a median 0.2% of the clean boundary's resistance, and by at most 3%, in 51 cells of 19 cases. A null test at copper's coherent twin was then 3.6% off, so without that run the margin is 7% at a boundary that reflects under a tenth.", "lab_check": "We found no usable measurement of what a known amount of an impurity adds to a boundary's resistance. On elemental metals' clean boundaries this method missed its lab check, as in earlier studies, since real polycrystals resisted up to several times as much.", "the_dilute_site": {"about": "In r²SCAN, PBEsol and RPBE, on r²SCAN's structures, scaled to each method's lattice, at a fixed length and at 0 K. A negative energy favours the boundary over the guest's lowest site in the bulk. In 20 tests, twice the area moved such an energy by about 0.04 eV on average (3 to 6% of the mean size), and by 0.2 eV at most. The lab check above isn't of these energies.", "sort": "an added atom", "distance_from_the_boundary's_plane_A": 0.01, "segregation_energy_eV": {"r²SCAN": -2.67, "PBEsol": -2.56, "RPBE": -2.37}}, "by_coverage": [{"guests_per_nm2": 1.45, "guests'_spacing_along_their_rows_and_between_those_A": [8.9, 7.7], "doubts": ["Some of these results are doubtful; see the notes after them."], "results": {"r²SCAN": {"specific_resistance_fOhm_m2": 0.826, "conductance_per_fOhm_m2": 0.6051, "perfect_crystal's_ballistic_conductance_per_fOhm_m2": 1.21, "percent_of_channels_reflected": 50.0, "program's_estimate_of_the_k_sum's_error_in_the_conductance_percent": 0.8}, "PBEsol": {"specific_resistance_fOhm_m2": 0.805, "conductance_per_fOhm_m2": 0.6237, "perfect_crystal's_ballistic_conductance_per_fOhm_m2": 1.25, "percent_of_channels_reflected": 50.2, "program's_estimate_of_the_k_sum's_error_in_the_conductance_percent": 0.7}, "LAK": {"specific_resistance_fOhm_m2": 0.858, "conductance_per_fOhm_m2": 0.5815, "perfect_crystal's_ballistic_conductance_per_fOhm_m2": 1.16, "percent_of_channels_reflected": 49.9, "program's_estimate_of_the_k_sum's_error_in_the_conductance_percent": 0.9}}, "clean_boundary's_specific_resistance_fOhm_m2": {"r²SCAN": 0.783, "PBEsol": 0.769, "LAK": 0.804}, "added_resistance_fOhm_m2": {"r²SCAN": 0.043, "PBEsol": 0.036, "LAK": 0.054}, "added_as_percent_of_the_clean": {"r²SCAN": 5, "PBEsol": 5, "LAK": 7}, "agreement": "All 3 methods with a value have it raise the resistance, by 5% to 7%.", "in_r²SCAN": {"guest's_neighbours_within_1.25_times_its_shortest_bonds_A": {"Mo": [2.12, 2.12, 2.18, 2.18, 2.25, 2.26]}, "widening_over_the_clean_boundary_A": 0.08, "grains'_slide_from_the_start_A": 0.23, "largest_change_in_a_distance_under_3.5_A_from_the_start_A": 0.1, "guest's_Bader_charge_e": -1.25}, "notes_on_the_results": {"doubts": ["In r²SCAN and PBEsol and LAK this cell or the clean one lacks the second, refined self-consistent run, so their difference is less sure."]}}, {"guests_per_nm2": 2.91, "guests'_spacing_along_their_rows_and_between_those_A": [4.5, 7.7], "doubts": ["Some of these results are doubtful; see the notes after them."], "results": {"r²SCAN": {"specific_resistance_fOhm_m2": 0.778, "conductance_per_fOhm_m2": 0.6237, "perfect_crystal's_ballistic_conductance_per_fOhm_m2": 1.21, "percent_of_channels_reflected": 48.5, "program's_estimate_of_the_k_sum's_error_in_the_conductance_percent": 0.8}, "PBEsol": {"specific_resistance_fOhm_m2": 0.758, "conductance_per_fOhm_m2": 0.6423, "perfect_crystal's_ballistic_conductance_per_fOhm_m2": 1.25, "percent_of_channels_reflected": 48.7, "program's_estimate_of_the_k_sum's_error_in_the_conductance_percent": 0.8}, "LAK": {"specific_resistance_fOhm_m2": 0.81, "conductance_per_fOhm_m2": 0.5989, "perfect_crystal's_ballistic_conductance_per_fOhm_m2": 1.16, "percent_of_channels_reflected": 48.5, "program's_estimate_of_the_k_sum's_error_in_the_conductance_percent": 0.8}}, "clean_boundary's_specific_resistance_fOhm_m2": {"r²SCAN": 0.783, "PBEsol": 0.769, "LAK": 0.804}, "added_resistance_fOhm_m2": {"r²SCAN": -0.006, "PBEsol": -0.011, "LAK": 0.006}, "added_as_percent_of_the_clean": {"r²SCAN": -1, "PBEsol": -1, "LAK": 1}, "agreement": "The change is within our margin of 3% in every method.", "in_r²SCAN": {"guest's_neighbours_within_1.25_times_its_shortest_bonds_A": {"Mo": [2.11, 2.11, 2.19, 2.19, 2.21, 2.33]}, "widening_over_the_clean_boundary_A": 0.13, "grains'_slide_from_the_start_A": 0.3, "largest_change_in_a_distance_under_3.5_A_from_the_start_A": 0.14, "guest's_Bader_charge_e": -1.25}, "notes_on_the_results": {"doubts": ["In r²SCAN: the program didn't reach its target for the k-points."]}}, {"guests_per_nm2": 5.82, "guests'_spacing_along_their_rows_and_between_those_A": [4.5, 3.9], "results": {"r²SCAN": {"specific_resistance_fOhm_m2": 0.949, "conductance_per_fOhm_m2": 0.5633, "perfect_crystal's_ballistic_conductance_per_fOhm_m2": 1.21, "percent_of_channels_reflected": 53.5, "program's_estimate_of_the_k_sum's_error_in_the_conductance_percent": 0.7}, "PBEsol": {"specific_resistance_fOhm_m2": 0.892, "conductance_per_fOhm_m2": 0.5908, "perfect_crystal's_ballistic_conductance_per_fOhm_m2": 1.25, "percent_of_channels_reflected": 52.7, "program's_estimate_of_the_k_sum's_error_in_the_conductance_percent": 0.7}, "LAK": {"specific_resistance_fOhm_m2": 1.03, "conductance_per_fOhm_m2": 0.529, "perfect_crystal's_ballistic_conductance_per_fOhm_m2": 1.16, "percent_of_channels_reflected": 54.4, "program's_estimate_of_the_k_sum's_error_in_the_conductance_percent": 0.7}}, "clean_boundary's_specific_resistance_fOhm_m2": {"r²SCAN": 0.783, "PBEsol": 0.769, "LAK": 0.804}, "added_resistance_fOhm_m2": {"r²SCAN": 0.165, "PBEsol": 0.123, "LAK": 0.225}, "added_as_percent_of_the_clean": {"r²SCAN": 21, "PBEsol": 16, "LAK": 28}, "agreement": "All 3 methods with a value have it raise the resistance, by 16% to 28%.", "in_r²SCAN": {"guest's_neighbours_within_1.25_times_its_shortest_bonds_A": {"Mo": [2.1, 2.1, 2.23, 2.23, 2.24, 2.24]}, "widening_over_the_clean_boundary_A": 0.2, "grains'_slide_from_the_start_A": 0.29, "largest_change_in_a_distance_under_3.5_A_from_the_start_A": 0.14, "guest's_Bader_charge_e": -1.26}}], "the_boundary": {"about": "In r²SCAN, for the clean boundary in the periodic bicrystal. A bond joins atoms within 3.8 Å. An atom is disturbed if its neighbours lie, as a root mean square, over a tenth of the shortest bond from their places in either grain.", "lattice_constants_A": [3.151, 3.151, 3.151], "energy_J_m2": 2.026, "excess_volume_A3_per_A2": 0.26, "repeat's_area_A2": 17.2, "the_boundary's_plane_is": "no mirror or glide plane", "disturbed_atoms_per_nm2": 29.1, "net_bonds_missing_per_nm2": 23.3, "shortest_distances_A": {"bicrystal": {"Mo–Mo": 2.44}, "bulk": {"Mo–Mo": 2.73}}}, "structure_at_5.82_guests_per_nm2": {"guest's_place_among_the_atoms_between_counted_from_0": 11, "repeat_in_the_plane_A": [[4.4559, 0.0, 0.0], [2.2279, 3.8589, 0.0]], "lower_crystal": {"fills_the_heights_below_A": 4.238, "vectors_A": [[2.2279, -3.8589, 0.0], [4.4559, 0.0, 0.0], [2.2279, -1.2863, 0.9096]], "atoms_A": [["Mo", 1.108, 0.651, 6.512]]}, "atoms_between_A": [["Mo", 5.565, 3.224, 4.699], ["Mo", 3.334, 1.936, 5.596], ["Mo", 1.11, 0.652, 6.509], ["Mo", 5.56, 3.221, 7.416], ["Mo", 3.34, 1.94, 8.335], ["Mo", 1.11, 0.652, 9.253], ["Mo", 5.571, 3.227, 10.145], ["Mo", 3.32, 1.928, 11.068], ["Mo", 1.144, 0.672, 12.014], ["Mo", 5.547, 3.214, 12.723], ["Mo", 3.409, 1.979, 14.016], ["O", 0.299, 0.183, 14.016], ["Mo", 5.547, 3.213, 15.308], ["Mo", 1.145, 0.671, 16.017], ["Mo", 3.32, 1.927, 16.963], ["Mo", 5.571, 3.227, 17.886], ["Mo", 1.11, 0.651, 18.778], ["Mo", 3.34, 1.939, 19.697], ["Mo", 5.56, 3.22, 20.615], ["Mo", 1.11, 0.651, 21.522], ["Mo", 3.334, 1.935, 22.435], ["Mo", 5.565, 3.223, 23.332]], "upper_crystal": {"fills_the_heights_above_A": 23.793, "vectors_A": [[-2.2279, 3.8589, 0.0], [-4.4559, 0.0, 0.0], [-2.2279, 1.2863, 0.9096]], "atoms_A": [["Mo", 5.565, 3.223, 20.61]]}}, "run_times": ["r²SCAN relaxation between two leads, in our DFT code, 2 runs (37 to 38 atoms): 53 to 76 s each on 16 vCPUs (AMD EPYC).", "r²SCAN relaxation of a bicrystal and its third vector, in our DFT code, 2 runs (120 to 121 atoms): 16 to 17 s each on one H200.", "r²SCAN relaxation between two leads, in our DFT code, 2 runs (75 to 149 atoms): 19 to 24 s each on one H200.", "transmission in our DFT code, with no result as it passed its time limit, 3 runs: 7,204 s each on one H200.", "r²SCAN transmission in our DFT code, 3 runs (53 to 213 atoms): 13,777 to 31,334 s each on 32 vCPUs (AMD EPYC).", "r²SCAN transmission in our DFT code, 2 runs (107 to 213 atoms): 191 to 358 s each on one H200.", "PBEsol transmission in our DFT code, 3 runs (53 to 213 atoms): 15,689 to 22,039 s each on 32 vCPUs (AMD EPYC, Intel Xeon).", "PBEsol transmission in our DFT code, 2 runs (107 to 213 atoms): 352 to 492 s each on one H200.", "LAK transmission in our DFT code, in which at least one calculation stopped for want of memory (213 atoms): 754 s on 32 vCPUs (AMD EPYC).", "LAK transmission in our DFT code, 2 runs (107 to 213 atoms): 398 to 1,180 s each on one H200.", "LAK transmission in our DFT code, 2 runs (53 to 54 atoms): 22,974 to 28,601 s each on 32 vCPUs (AMD EPYC).", "r²SCAN relaxation of a bicrystal and its third vector, in our DFT code, 4 runs (30 to 61 atoms): 36 to 113 s each on 16 vCPUs (AMD EPYC)."]}